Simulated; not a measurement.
{"formula": "Tl2Zr(AsO4)2", "space_group": "P-3", "property": "orbital make-up of the electronic states", "method": {"name": "r²SCAN, with Löwdin's projections of the states", "program": "our DFT code", "known_error": "In our tests on 61 crystals, our DFT code and VASP agreed within 0.05 eV on a centre and 1 point on a share nine times in ten, but another choice of orbitals often changes a share by 10 to 60% of itself, and typically moves a centre by 0.1 eV, or by 0.3 for an early metal's d and 0.7 for a metal's p."}, "notes": ["Our DFT code projects the states on free atoms' orbitals, made orthogonal by Löwdin's method, and our own script averages over energy, so counts and shares are approximate.", "A shell's centre is the mean energy of the middle 80% of its filled states, over all its element's atoms, and its marks are the means around their 10% and 90% points. Its count includes its share of the bonds, so a formally empty shell has one too.", "What a shell has below the lowest energy that is counted, as in the 2s bands of N, O and F, is left out, so its count can be short.", "Energies are from the valence-band top, and states are counted down to −12 eV, or −17 for Tl 6s and As 4s. A shell may have gaps between its marks, so its centre is a mean and needn't be a level. Weight in a distant band can pull a mark far out, and the centre too.", "The shares of the highest filled and the lowest empty state are means over any states that are degenerate with them. Those within 0.3 eV can differ, since a flatter band nearby can outweigh that state.", "The rest of the states lies in shells that aren't named, such as most elements' outer s, or in no orbital, as between the atoms. Most metals' empty p shells aren't projected on, so their neighbours' counts and shares take in part of that weight.", "These states are calculated without spin–orbit coupling, which would split Tl 6p.", "The remaining notes are on the crystal's structure and ground state.", "The gap in r²SCAN is typically 20 to 30% too narrow, by our tests.", "With spin–orbit coupling a gap in r²SCAN is usually too narrow, so it needn't be nearer the real one than the gap without."], "values": {"filled_shells": {"Tl 6s": {"electrons_per_atom": 1.9, "centre_eV": -2.41, "lower_mark_eV": -4.6, "upper_mark_eV": -0.2}, "Tl 6p": {"electrons_per_atom": 0.5, "centre_eV": -2.29, "lower_mark_eV": -4.6, "upper_mark_eV": -0.7}, "Zr 4d": {"electrons_per_atom": 1.7, "centre_eV": -3.52, "lower_mark_eV": -6.8, "upper_mark_eV": -1.4}, "As 4s": {"electrons_per_atom": 0.5, "centre_eV": -8.21, "lower_mark_eV": -8.6, "upper_mark_eV": -7.3}, "As 4p": {"electrons_per_atom": 1.2, "centre_eV": -4.7, "lower_mark_eV": -5.5, "upper_mark_eV": -2.7}, "O 2p": {"electrons_per_atom": 4.9, "centre_eV": -2.26, "lower_mark_eV": -5.6, "upper_mark_eV": -0.5}}, "shares_within_0.3_eV_of_the_valence_band_top_percent": {"O 2p": 70, "Tl 6s": 25, "Tl 6p": 1, "As 4p": 1, "the rest": 2}, "shares_within_0.3_eV_of_the_conduction_band_bottom_percent": {"Tl 6p": 63, "Zr 4d": 11, "O 2p": 9, "As 4s": 5, "Tl 6s": 1, "the rest": 11}, "shares_of_the_highest_filled_state_percent": {"O 2p": 70, "Tl 6s": 27, "the rest": 2}, "shares_of_the_lowest_empty_state_percent": {"Tl 6p": 63, "Zr 4d": 12, "O 2p": 8, "As 4s": 5, "the rest": 12}}, "structure": {"cell": {"a": 5.315, "c": 9.58}, "sites": [["Tl", "2d", "1/3", "2/3", 0.3582], ["Zr", "1a", 0, 0, 0], ["As", "2d", "1/3", "2/3", 0.8143], ["O", "2d", "1/3", "2/3", 0.64], ["O", "6g", 0.0604, 0.3449, 0.8728]], "relaxed_in": "r²SCAN", "starting_structure": "a calculated one, made by putting other elements into a structure from the Materials Project or the Crystallography Open Database and relaxing it with the learned potential PET-OMat"}, "ground_state": {"method": "r²SCAN", "program": "our DFT code", "energy_above_hull_meV_per_atom": 18, "magnetic_order": "none"}, "run_times": {"this_property": ["Our DFT code, r²SCAN single point with density of states (13 atoms, 108 k-points, 864-point k-mesh for the density of states): 11 s on 16 vCPUs (AMD EPYC)."]}}